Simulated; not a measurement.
{"formula": "Sr2CrN3", "space_group": "Cmcm", "property": "band gap", "method": {"name": "HSE06, without phonons or spin–orbit coupling", "program": "dft", "known_error": "In our tests HSE06 left no gap in two magnets that are measured to have one of about 1 eV or more."}, "notes": ["The calculation keeps the crystal's symmetry, so it could miss a gap that needs orbitals or charges to order, or atoms to pair."], "caution": "The crystal's structure or ground state is in some doubt; see the notes after the results.", "structure": {"cell": {"a": 11.424, "b": 6.155, "c": 5.549}, "sites": [["Sr", "8g", 0.1472, 0.2638, 0.25], ["Cr", "4c", 0, 0.8155, 0.25], ["N", "4a", 0, 0, 0], ["N", "8g", 0.1323, 0.6754, 0.25]], "relaxed_in": "r²SCAN", "starting_structure": "a guess, made by putting other elements into another crystal's structure, and relaxing or resizing it with learned potentials"}, "values": {"band_gap_eV": 0.0, "sizes_of_the_largest_moments_within_atomic_spheres_μB": {"Cr": 0.42}}, "ground_state": {"method": "r²SCAN", "program": "dft", "energy_above_hull_meV_per_atom": 104, "band_gap_eV": 0.0, "magnetic_order": "ferromagnetic", "kind_of_order_is_decided_in_this_method": false}, "notes_on_the_results": {"notes": ["Neither spin has a gap at the Fermi level in HSE06.", "The remaining notes are on the crystal's structure and ground state.", "The crystal lies 104 meV per atom above another structure of this formula, a measured one (COD 7012865) in space group P-1.", "The magnetic order is undecided, since the lowest states are too close to rank with confidence. DFT often gives a metal weak moments that the real one lacks, so this one's may not be real."]}, "run_times": {"this_property": ["HSE06 single point with band energies, 2 runs (12 atoms, 90 k-points, bands at 8 k-points, spin-polarised): 56 s to 2.4 min each on 16 vCPUs.", "PBEsol+U single point, 5 runs (12 atoms, 3×3×3 k-mesh, spin-polarised): 8 to 17 s each on 4 vCPUs (Intel Xeon), summing to 65 s.", "PBEsol+U search for the lowest filling of the orbitals (12 atoms, 3×3×3 k-mesh, spin-polarised, light settings): 3.5 min on 4 vCPUs (Intel Xeon).", "Together these used 71 vCPU-minutes."]}}